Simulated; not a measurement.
{"formula": "Zn(H2PO4)2·2H2O", "space_group": "P2_1/c", "property": "lattice thermal conductivity", "of": {"temperature_K": 600}, "method": {"name": "the phonons' Boltzmann equation with three-phonon, four-phonon and isotope scattering, and wave-like tunnelling between branches, on forces from r²SCAN+rVV10", "program": "The DFT code, phono3py 4.13 and FourPhonon 1.3, with our own scripts for the force constants", "known_error": "In our tests near 300 K, some in PBEsol, crystals that were too anharmonic for this method or had imaginary modes came out at 0.3 to 4 times the measured value."}, "notes": ["The crystal is taken as perfectly ordered, and any mixing of its elements on one kind of site, as in a solid solution, would usually lower the conductivity, and greatly if their masses differ widely.", "An element's sites are numbered in the order in which the structure lists them.", "Wavevectors q are in the reciprocal axes of the conventional cell.", "The remaining notes are on the crystal's structure and ground state.", "The gap in r²SCAN+rVV10 is typically 20 to 30% too narrow, by our tests."], "caution": "Some of these results are doubtful; see the notes after them.", "values": {"conductivity_W_per_m_K": null}, "structure": {"cell": {"a": 5.217, "b": 9.894, "c": 8.601, "beta": 124.42}, "sites": [["Zn", "2a", 0, 0, 0], ["H", "4e", 0.1207, 0.222, 0.5105], ["H", "4e", 0.4063, 0.576, 0.3351], ["H", "4e", 0.4186, 0.0481, 0.7295], ["H", "4e", 0.4605, 0.6103, 0.0996], ["P", "4e", 0.0978, 0.7157, 0.838], ["O", "4e", 0.0159, 0.1678, 0.8581], ["O", "4e", 0.1348, 0.6323, 0.3631], ["O", "4e", 0.1405, 0.1668, 0.6161], ["O", "4e", 0.4145, 0.6426, 0.9764], ["O", "4e", 0.4685, 0.0363, 0.2083]], "relaxed_in": "r²SCAN+rVV10", "starting_structure": "a calculated one from the Materials Project"}, "ground_state": {"method": "r²SCAN+rVV10", "program": "dft", "energy_above_hull_meV_per_atom": 0, "magnetic_order": "none"}, "notes_on_the_results": {"notes": ["The conductivity isn't settled, since the calculation gives its phonons a mean width of 25.9% of their frequencies, counting none as over 100%, which is too wide for the method, whose limit is 8%. That width may be the method's error, since the crystal has stiff bonds, with phonons up to 3403 cm⁻¹, and where such bonds swing, as in a molecular ion, this method can overstate four-phonon scattering. Without four-phonon scattering, whose calculated rates are unsure once they are so high, the mean width would be 5.4%. The fitted force constants give no imaginary phonon.", "Much of the heat would pass by tunnelling between modes, which this method overestimates in a crystal of weakly bound layers, chains or molecules. The solution itself came to 1.73 W/(m K), as a mean over directions. That and the figures below may be far off, and count as no values. In our tests, crystals that were too anharmonic mostly came out at 0.4 to 0.9 times their measured conductivities, but CuI at 4 times. The force constants were fitted to the forces in 70 randomly displaced supercells, with Born charges found by perturbation theory with r²SCAN.", "By direction, the solution came to 1.54 W/(m K) along a, 1.69 along b and 2.26 along c, and its principal values are 1.24, 1.69 and 2.26. The lowest lies 2° from the normal to b and c. The lowest isn't settled, since much of it is tunnelling between modes, which this method overestimates across weakly bound layers or chains.", "The heat capacity is 3.36 MJ/(m³ K). In displacements as large as classical thermal motion's, the cubic forces are 23% of the harmonic ones. The strongest bonds set that figure, which says little of a loosely held atom. Over all the modes, most of which carry little heat, the phonons' widths are on average 25.9% of their frequencies, and would be 5.4% without four-phonon scattering. Four-phonon collisions make 49% of the scattering of those that carry the heat.", "Half of the heat is carried by phonons below 56 cm⁻¹, and nine tenths below 350, in a spectrum that reaches 3403 and whose widest gap runs from 1680 to 2791. Half is carried by free paths of over 2.9 nm, in modes that hold 0.45% of the heat capacity. Half is carried by phonons that are faster than 2.7 km/s, and half by those that live longer than 0.80 ps. These medians follow whichever modes still carry the heat, so more scattering can raise them.", "By frequency, in steps of 100 cm⁻¹ from zero, the shares of the heat are 69, 9, 8, 4, 2 and 2%, with 5% above 600. By branch, counted from the lowest at each wavevector, the first 6 carry 24, 26, 9, 6, 1 and 1%, and the other 120 together 32%.", "These are the 8 modes with the largest shares of the heat on this mesh of 105 wavevectors, each with its number of equivalent wavevectors, its frequency, speed and lifetime, and their joint share: branch 4 at q = (0, 1/3, 0), ×2, 68 cm⁻¹, 4.8 km/s, 1.3 ps, 4.8%; branch 2 at q = (0, 1/3, 0), ×2, 42 cm⁻¹, 3.4 km/s, 2.6 ps, 4.7%; branch 1 at q = (0, 0, 1/5), ×2, 24 cm⁻¹, 2.7 km/s, 5.4 ps, 4.3%; branch 2 at q = (1/7, 0, −1/5), ×2, 30 cm⁻¹, 3.0 km/s, 3.6 ps, 3.7%; branch 2 at q = (1/7, 1/3, −1/5), ×4, 51 cm⁻¹, 3.2 km/s, 1.4 ps, 3.4%; branch 2 at q = (0, 0, 1/5), ×2, 32 cm⁻¹, 3.2 km/s, 2.9 ps, 3.3%; branch 2 at q = (1/7, 0, 0), ×2, 36 cm⁻¹, 2.9 km/s, 3.1 ps, 3.0%; branch 1 at q = (1/7, 0, 0), ×2, 33 cm⁻¹, 3.0 km/s, 2.8 ps, 2.9%. The modes nearest Γ also stand for the longer waves that the mesh misses, so their shares, and those of the lowest frequencies, depend on the mesh. The four-phonon rates are sampled at random, so the lifetime and share of a mode that is scattered mostly that way can be far off.", "It would be 28% higher without four-phonon scattering, the same with one isotope of each element, and the same by relaxation times. Tunnelling between modes gives 82% of it, or 1.4 W/(m K), which is left out of the shares of the heat above. Our own correction for the longest sound waves, which phono3py's mesh samples poorly, gives 4% of the conductivity. In grains of 100 nm, whose walls scatter every phonon, it is 1.72 W/(m K), or 99% as much. That includes 1.4 W/(m K) of tunnelling, which was calculated again with the walls' scattering added to the modes' widths. Of the heat in those grains, tunnelling aside, half is carried below 57 cm⁻¹ and nine tenths below 364, and the lowest three branches carry 58%. Tunnelling isn't calculated again for the mean values without four-phonon scattering and with one isotope of each element, but is held at 1.4 W/(m K).", "By the fitted force constants, the lowest optical mode at Γ is 76 cm⁻¹, with 76% of its kinetic energy on O (32% on O3 and 30% on O4) and 22% on P; and the lowest mode of the waves that double the cell, at q = (0, 1/2, 0), is 51 cm⁻¹, moving the atoms mostly along a, with 58% of its kinetic energy on O (16% on O4 and 14% on O3), 21% on P and 19% on Zn. A mode can be low because its atoms are heavy, so these shares needn't show which atom is held most loosely.", "At 600 K its phonons are strongly damped. Heat then also shifts their frequencies, which is left out, and can change the value by a third or more. The widths and the four-phonon share may be too high, and the conductivity too low, since the crystal has stiff bonds, with phonons up to 3403 cm⁻¹, and where such bonds swing, as in a molecular ion, this method can overstate four-phonon scattering. Hydrogen's zero-point motion is large, and its effect on the force constants is left out. In our test, r²SCAN gave LiH 1.5 times its measured conductivity, and NaH 3 times a pressed pellet's.", "A separate calculation of its harmonic spectrum, by frozen waves, found no imaginary mode at its own wavevectors.", "The remaining notes are on the crystal's structure and ground state.", "Learned potentials relaxed some other structures of this formula and put them higher, and DFT didn't calculate them, so one may still be lower."]}, "run_times": {"this_property": ["Drawing of randomly displaced supercells: 6 s on 4 vCPUs (Intel Xeon).", "r²SCAN+rVV10 single point, 74 runs: from 6 s (126 atoms, 3 k-points) to 29 s (210 atoms, 6 k-points) on 16 vCPUs, summing to 18 min.", "r²SCAN DFPT permittivity and Born charges with their ground state (42 atoms, 36 k-points, further k-points of its own for the field's response): 22 s on 16 vCPUs (AMD EPYC).", "phono3py and FourPhonon, phonon Boltzmann transport with three-phonon scattering and randomly sampled four-phonon processes, after a fit of force constants to given forces (42 atoms, 105 three-phonon q-points): 13 min on 16 vCPUs (AMD EPYC).", "Together these used 8.4 vCPU-hours."]}}